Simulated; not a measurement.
{"material": "amorphous SiO₂/largely crystalline HfO₂ with an oxide layer of 50% Sn and 50% Zr", "family": "dipole layers between amorphous silica and largely crystalline hafnia", "design": {"dopant": "Zr", "codopant": "Sn", "share": 50}, "added_cations_1e14_per_cm2": {"Sn": 3.63, "Zr": 3.63}, "method": "Learned potentials made this structure. NEP89 quenched the two films, and PET-MAD relaxed them, and then, with every mass set to 25 u, melted the middle of the stack at 5000 K, held it at 3200 K for 4.5 ps, cooled it to 1400 K in 9 ps and then to 100 K, and relaxed it. r²SCAN at 500 eV (PAW, Γ point, dipole correction) then relaxed it for up to 12 steps, towards 0.12 eV/Å. Atoms tagged 0 stayed where the potentials put them, and those tagged 2 moved as one body. The undoped stacks' and crystalline oxides' values were calculated beforehand in the DFT code, with the same PAW files. A threshold shift is the vacuum step of a blank, which is the same stack with a layer of HfO₂, less this stack's.", "check_against_measurements": "This method missed its check: for six elements, differences between mean shifts were 0.32 V off, where 0.25 was allowed and predicting no change gives 0.44. That supports a large change's direction, and not its size. The other quantities are unchecked. No measured shift was compared for Sn. No measured shift was compared for Zr.", "limits": "There is no silicon channel, gate metal or fixed charge, and the layer was put at the interface by hand. The potentials have no explicit long-range electrostatics. PET-MAD's energies favour large dipoles more than r²SCAN's do, so it probably exaggerates differences between layers. The slab's free faces can set its gap. The melt's height is fixed by an assumed volume for each oxide, which the added thickness mostly repeats.", "note": "This is one small glass. Its step scatters from glass to glass by 0.6 to 1.2 V, depending on the layer, so only the mean of many is a prediction. A state's shares are as the DFT code divides it among the atoms, and another division would give other shares.", "zero_of_the_shifts": "The blank only adds HfO₂ to HfO₂, which should shift nothing, yet its vacuum step lies 0.26 ± 0.05 V from that of the stack with no layer, for an unknown cause. So the zero of these shifts is unsure by about that much, and those from the blank were mostly more negative than the measured ones. This layer's mean shift is negative from the blank and positive from the stack with no layer, so the calculation doesn't show which way it moves a threshold.", "threshold_shift_of_all_cells_V": {"mean": -0.092, "standard_error": 0.066, "cells": 121, "mean_from_the_stack_with_no_layer": 0.193}, "r2SCAN": {"vacuum_step_hafnia_less_silica_eV": 0.118, "slab_gap_eV": 0.983, "highest_filled_state_shares": {"Si": 0.0, "O": 0.96, "Hf": 0.04, "Zr": 0.0, "Sn": 0.0}, "lowest_empty_state_shares": {"Si": 0.04, "O": 0.56, "Hf": 0.0, "Zr": 0.02, "Sn": 0.37}, "threshold_shift_V": -2.139, "largest_force_left_eV_per_angstrom": 1.41, "dopants": {"Sn": {"effective_coordination_number": 4.85, "oxygen_bond_angstrom": 2.039, "share_of_its_oxygens_on_Si": 0.21, "share_of_its_oxygens_on_Hf": 0.58}, "Zr": {"effective_coordination_number": 5.05, "oxygen_bond_angstrom": 2.068, "share_of_its_oxygens_on_Si": 0.35, "share_of_its_oxygens_on_Hf": 0.6}}, "Si_O_Si_bridges": 43, "oxygens_on_one_Si": 10, "O_O_bonds": 0}, "structure_from_the_learned_potentials": {"cell_angstrom": [10.5, 10.5, 29.0], "elements": "Si O O Si O O Si O O O O O O O O O O O Si Si O Si O O O O Si Si O O Si O O Si Si O Si O Si Si O O O O Si Si O O O O O O O Si Si O O O Si Si Si O O Si O O O Si O O O Si O Hf Hf O Hf O O O Hf O O Hf O O O O O O Hf Hf Hf O O O O Hf O Hf Hf O O Hf Hf O O Hf O Hf Hf O Hf O Hf O Hf O O O O O Hf O O Hf O O O Hf O O O O O O O O O O O Hf O Hf O Zr O O Zr O O O O O Sn O Sn O O O Sn Zr Zr O O O Sn O", "tags": "110110010111001001101111011001000100010100000111100100100011011010001010111222122112212221121211222211121221122221121111221122121121211221221112111111111111111111111111", "positions_angstrom": [[4.184, 9.968, 11.321], [3.23, 6.436, 9.903], [6.627, 9.704, 5.33], [9.581, 1.329, 10.676], [8.093, 6.758, 12.042], [6.718, 4.893, 7.524], [4.509, 2.993, 8.238], [5.879, 2.942, 9.103], [7.6, 8.615, 7.622], [0.077, 0.731, 11.831], [5.833, 5.611, 11.799], [6.931, 9.81, 9.952], [5.556, 5.339, 5.187], [1.045, 4.351, 5.848], [4.031, 9.648, 9.732], [8.348, 3.036, 8.188], [1.243, 9.675, 5.461], [7.578, 4.786, 10.057], [2.486, 5.572, 11.116], [0.204, 8.68, 6.238], [4.681, 8.882, 12.351], [6.876, 0.229, 11.308], [9.901, 0.58, 15.49], [1.956, 6.211, 12.494], [4.457, 6.346, 7.307], [8.011, 1.382, 11.09], [4.884, 4.773, 12.773], [7.862, 9.688, 6.407], [9.864, 2.401, 6.151], [1.29, 4.778, 10.351], [4.021, 10.445, 8.347], [7.293, 3.114, 5.739], [2.915, 6.08, 5.214], [1.019, 3.27, 9.82], [3.371, 5.82, 8.37], [4.822, 3.277, 6.658], [7.117, 3.914, 8.768], [9.803, 0.333, 9.391], [1.555, 5.878, 6.104], [7.108, 6.088, 10.939], [3.652, 4.265, 8.787], [3.831, 10.454, 5.227], [1.917, 5.953, 7.685], [3.85, 1.557, 8.436], [6.113, 4.17, 6.186], [1.113, 9.958, 11.869], [6.733, 7.197, 9.799], [7.362, 8.65, 19.024], [2.684, 10.49, 11.788], [1.891, 1.73, 6.08], [5.171, 9.845, 7.365], [2.13, 2.319, 10.474], [8.015, 0.734, 6.896], [0.844, 2.901, 6.584], [8.104, 6.863, 13.698], [9.223, 9.119, 5.729], [2.683, 10.059, 7.512], [0.941, 3.118, 8.198], [10.316, 9.28, 9.342], [7.54, 8.488, 9.254], [2.395, 0.167, 6.025], [3.592, 4.44, 11.753], [7.186, 9.975, 12.685], [8.362, 2.306, 6.717], [0.925, 9.084, 10.504], [4.749, 7.971, 5.308], [0.517, 7.113, 5.846], [4.431, 6.442, 5.693], [9.084, 8.305, 9.712], [0.293, 8.938, 7.845], [10.05, 2.834, 10.377], [5.069, 9.499, 5.766], [2.928, 2.521, 17.076], [6.393, 10.007, 17.591], [9.331, 9.17, 19.116], [3.708, 9.051, 21.993], [4.826, 7.302, 22.282], [6.19, 0.3, 23.755], [4.772, 0.192, 20.146], [3.707, 5.556, 21.994], [4.823, 0.301, 22.28], [2.508, 3.022, 19.444], [0.31, 1.794, 17.744], [7.489, 9.045, 23.383], [3.708, 2.054, 21.992], [4.206, 10.095, 17.83], [8.958, 5.548, 21.994], [6.235, 2.046, 21.796], [8.633, 0.295, 23.805], [10.05, 3.144, 15.738], [0.993, 6.86, 17.272], [2.24, 9.05, 23.387], [3.257, 4.432, 17.998], [3.384, 3.803, 23.806], [4.902, 3.445, 19.163], [1.998, 3.563, 14.521], [8.633, 3.794, 23.804], [4.823, 3.804, 22.28], [8.638, 7.297, 23.811], [7.486, 2.045, 23.381], [5.237, 6.327, 15.887], [6.851, 9.932, 15.753], [5.696, 7.913, 17.248], [2.238, 2.052, 23.382], [6.415, 3.844, 17.766], [0.942, 3.802, 23.756], [8.96, 9.045, 21.993], [3.366, 9.236, 19.665], [7.038, 5.439, 16.473], [10.077, 7.297, 22.285], [10.073, 3.797, 22.281], [0.989, 9.04, 21.803], [7.488, 5.546, 23.383], [4.831, 0.65, 14.522], [3.082, 9.176, 16.323], [3.39, 7.304, 23.813], [0.836, 1.96, 19.671], [4.982, 5.601, 17.981], [4.351, 8.236, 15.161], [2.285, 0.437, 19.506], [6.236, 9.043, 21.799], [6.196, 7.297, 23.756], [4.027, 1.613, 18.84], [10.15, 3.687, 20.153], [6.192, 3.8, 23.754], [2.238, 5.552, 23.386], [9.759, 7.293, 20.047], [0.985, 2.045, 21.798], [5.819, 1.596, 17.662], [9.028, 4.834, 16.008], [6.236, 5.547, 21.798], [10.243, 8.626, 17.43], [0.986, 5.546, 21.8], [8.281, 0.251, 18.016], [1.572, 7.992, 15.6], [3.384, 0.303, 23.805], [8.957, 2.044, 21.99], [4.627, 7.599, 20.107], [0.946, 7.296, 23.761], [0.942, 0.302, 23.756], [10.11, 0.246, 20.125], [9.282, 5.365, 19.493], [7.295, 5.408, 19.289], [10.074, 0.296, 22.281], [4.966, 3.892, 16.222], [5.857, 9.291, 14.061], [1.684, 5.483, 18.539], [7.38, 2.716, 15.808], [1.344, 2.062, 15.899], [8.448, 3.52, 17.922], [1.98, 0.154, 15.612], [5.283, 0.729, 11.346], [6.604, 7.262, 14.296], [5.443, 3.349, 13.29], [5.562, 2.363, 15.065], [2.438, 8.267, 18.108], [2.903, 2.281, 12.363], [9.618, 5.969, 17.653], [9.094, 7.996, 14.314], [0.432, 5.714, 15.593], [6.131, 6.996, 18.976], [2.11, 5.534, 14.467], [10.473, 9.23, 15.056], [3.06, 5.86, 16.311], [0.861, 9.274, 13.268], [4.314, 5.612, 14.04], [8.92, 1.753, 16.836], [8.536, 5.4, 14.195]]}, "structure_after_r2SCAN": {"cell_angstrom": [10.5, 10.5, 29.0], "elements": "Si O O Si O O Si O O O O O O O O O O O Si Si O Si O O O O Si Si O O Si O O Si Si O Si O Si Si O O O O Si Si O O O O O O O Si Si O O O Si Si Si O O Si O O O Si O O O Si O Hf Hf O Hf O O O Hf O O Hf O O O O O O Hf Hf Hf O O O O Hf O Hf Hf O O Hf Hf O O Hf O Hf Hf O Hf O Hf O Hf O O O O O Hf O O Hf O O O Hf O O O O O O O O O O O Hf O Hf O Zr O O Zr O O O O O Sn O Sn O O O Sn Zr Zr O O O Sn O", "tags": "110110010111001001101111011001000100010100000111100100100011011010001010111222122112212221121211222211121221122221121111221122121121211221221112111111111111111111111111", "positions_angstrom": [[4.174, 10.022, 11.299], [3.24, 6.506, 9.858], [6.627, 9.704, 5.33], [9.552, 1.38, 10.67], [8.136, 6.747, 11.861], [6.718, 4.893, 7.524], [4.509, 2.993, 8.238], [5.861, 2.981, 9.147], [7.6, 8.615, 7.622], [0.055, 0.777, 11.824], [5.908, 5.424, 11.623], [6.888, 9.853, 9.868], [5.556, 5.339, 5.187], [1.045, 4.351, 5.848], [3.954, 9.69, 9.745], [8.348, 3.036, 8.188], [1.243, 9.675, 5.461], [7.71, 4.79, 9.976], [2.44, 5.64, 10.987], [0.204, 8.68, 6.238], [4.55, 8.807, 12.207], [6.868, 0.226, 11.241], [9.787, 0.257, 15.062], [1.988, 6.294, 12.362], [4.457, 6.346, 7.307], [7.988, 1.4, 11.096], [4.87, 4.604, 12.489], [7.862, 9.688, 6.407], [9.864, 2.401, 6.151], [1.248, 4.832, 10.259], [4.021, 10.445, 8.347], [7.293, 3.114, 5.739], [2.915, 6.08, 5.214], [0.981, 3.305, 9.804], [3.371, 5.82, 8.37], [4.822, 3.277, 6.658], [7.117, 3.914, 8.768], [9.796, 0.424, 9.362], [1.555, 5.878, 6.104], [7.156, 6.058, 10.8], [3.652, 4.265, 8.787], [3.831, 10.454, 5.227], [1.917, 5.953, 7.685], [3.85, 1.557, 8.436], [6.113, 4.17, 6.186], [1.126, 10.057, 11.793], [6.737, 7.206, 9.727], [7.43, 8.338, 18.696], [2.727, 10.722, 11.865], [1.891, 1.73, 6.08], [5.171, 9.845, 7.365], [2.102, 2.344, 10.496], [8.015, 0.734, 6.896], [0.844, 2.901, 6.584], [8.131, 6.65, 13.495], [9.223, 9.119, 5.729], [2.683, 10.059, 7.512], [0.941, 3.118, 8.198], [10.321, 9.376, 9.305], [7.553, 8.521, 9.238], [2.395, 0.167, 6.025], [3.526, 4.441, 11.525], [7.149, 9.851, 12.545], [8.362, 2.306, 6.717], [1.032, 9.27, 10.381], [4.749, 7.971, 5.308], [0.517, 7.113, 5.846], [4.431, 6.442, 5.693], [9.094, 8.417, 9.753], [0.293, 8.938, 7.845], [10.035, 2.884, 10.396], [5.069, 9.499, 5.766], [2.907, 2.313, 16.557], [6.345, 9.689, 17.357], [9.374, 8.893, 18.688], [3.807, 8.737, 21.472], [4.924, 6.988, 21.761], [6.289, -0.014, 23.233], [4.9, -0.155, 19.593], [3.805, 5.242, 21.473], [4.922, -0.013, 21.758], [2.525, 2.716, 18.959], [0.304, 1.479, 17.266], [7.588, 8.731, 22.862], [3.807, 1.739, 21.471], [4.177, 9.8, 17.386], [9.057, 5.234, 21.473], [6.333, 1.731, 21.275], [8.732, -0.019, 23.284], [10.059, 2.807, 15.229], [0.993, 6.554, 16.917], [2.339, 8.736, 22.866], [3.282, 4.16, 17.651], [3.483, 3.489, 23.285], [4.938, 3.15, 18.808], [2.098, 3.185, 13.789], [8.732, 3.48, 23.283], [4.921, 3.49, 21.759], [8.736, 6.983, 23.29], [7.584, 1.731, 22.859], [5.303, 6.074, 15.606], [6.668, 9.854, 15.465], [5.826, 7.652, 16.919], [2.336, 1.738, 22.861], [6.46, 3.63, 17.43], [1.04, 3.488, 23.235], [9.058, 8.731, 21.472], [3.345, 8.921, 19.284], [7.08, 5.147, 16.093], [10.176, 6.983, 21.764], [10.172, 3.483, 21.76], [1.087, 8.726, 21.282], [7.587, 5.232, 22.862], [4.561, 0.423, 14.192], [3.046, 8.852, 15.982], [3.488, 6.99, 23.292], [0.834, 1.662, 19.2], [5.047, 5.344, 17.652], [4.362, 7.925, 14.875], [2.35, 0.161, 19.095], [6.335, 8.729, 21.278], [6.295, 6.983, 23.235], [4.014, 1.327, 18.473], [10.206, 3.363, 19.628], [6.29, 3.486, 23.233], [2.336, 5.238, 22.865], [9.925, 7.022, 19.517], [1.083, 1.731, 21.277], [5.714, 1.35, 17.125], [9.052, 4.494, 15.61], [6.334, 5.233, 21.277], [10.289, 8.377, 16.974], [1.084, 5.232, 21.279], [8.232, -0.032, 17.624], [1.62, 7.562, 15.187], [3.482, -0.011, 23.283], [9.056, 1.73, 21.469], [4.656, 7.31, 19.62], [1.045, 6.982, 23.24], [1.041, -0.012, 23.234], [10.185, -0.054, 19.616], [9.418, 5.093, 19.066], [7.42, 5.107, 18.838], [10.172, -0.018, 21.76], [5.001, 3.65, 15.895], [5.817, 9.034, 13.847], [1.644, 5.155, 18.15], [7.362, 2.372, 15.294], [1.286, 1.72, 15.502], [8.477, 3.202, 17.41], [1.859, -0.205, 15.362], [5.274, 0.754, 11.31], [6.633, 7.062, 14.061], [5.012, 2.997, 12.878], [5.458, 1.874, 15.086], [2.423, 7.94, 17.735], [3.094, 2.404, 12.264], [9.615, 5.695, 17.19], [9.142, 7.706, 14.152], [0.516, 5.253, 15.218], [6.237, 6.692, 18.654], [2.168, 5.378, 14.171], [10.502, 8.953, 14.822], [3.099, 5.551, 15.98], [0.946, 9.136, 13.037], [4.397, 5.382, 13.792], [8.86, 1.438, 16.375], [8.506, 5.132, 13.827]]}, "run_times": ["melt and quench of 2 cells with the learned potential PET-MAD, 64 runs (168 atoms): 2,034 to 7,077 s each on 4 vCPUs (AMD EPYC, Intel Xeon).", "r²SCAN relaxation, 127 runs (168 atoms): 129 to 1,223 s each on 16 vCPUs (AMD EPYC, Intel Xeon).", "HSE06 single point, 4 runs (168 atoms): 592 to 696 s each on 16 vCPUs (AMD EPYC, Intel Xeon)."]}